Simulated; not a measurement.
{"formula": "LaPdCrO6", "space_group": "P-31c", "property": "band gap and magnetic moments under pressure", "method": {"name": "r²SCAN, from cells of slightly less and more volume with the shape and atoms relaxed, at 0 K", "program": "dft", "known_error": "In our tests of r²SCAN on nine mostly stiff crystals without moments, the gap's dE/d ln V was on average 1.0 eV from the measured one and its dE/dP 7 meV per GPa, though a soft crystal's error per GPa can be many times that, and those tests say nothing of a magnet's slopes."}, "notes": ["The remaining notes are on the crystal's structure and ground state.", "r²SCAN can choose the wrong magnetic order, or give one to a crystal that really has none."], "caution": "Some of these results are doubtful; see the notes after them.", "values": {"gap_slope_with_pressure_meV_per_GPa": -3.2, "gap_slope_with_log_volume_eV": 0.47, "least_direct_gap_slope_with_log_volume_eV": 0.57, "log_moment_slope_with_log_volume": 0.69, "hydrostatic_bulk_modulus_GPa": 145}, "structure": {"cell": {"a": 5.095, "c": 10.239}, "sites": [["La", "2b", 0, 0, 0], ["Pd", "2c", "1/3", "2/3", 0.25], ["Cr", "2d", "2/3", "1/3", 0.25], ["O", "12i", 0.0166, 0.3865, 0.6462]], "relaxed_in": "r²SCAN", "starting_structure": "a calculated one from the Open Quantum Materials Database"}, "ground_state": {"method": "r²SCAN", "program": "dft", "energy_above_hull_meV_per_atom": 135, "band_gap_eV": 0.39, "magnetic_order": "ferromagnetic", "kind_of_order_is_decided_in_this_method": false}, "notes_on_the_results": {"notes": ["With 1% less and more volume (steps of 0.01 in ln V), and the shape and atoms relaxed, in the same magnetic order, the pressure changes by +1.48 and −1.42 GPa, which is a bulk modulus of 145 GPa. Each 1% of volume changes a by 0.21% and c by 0.57%.", "The r²SCAN gap changes by −5 meV when squeezed and by +5 meV when stretched, so dE/d ln V is 0.47 eV and dE/dP is −3.2 meV per GPa.", "The least direct gap changes by −6 meV when squeezed and by +6 meV when stretched, so its dE/d ln V is 0.57 eV and its dE/dP is −4.0 meV per GPa.", "The integral of the spin density's size, which is 0.18 μB per atom, changes by −0.68% when squeezed and by +0.70% when stretched, so d ln m/d ln V is 0.69. The net moment doesn't change.", "A slope of under 1 eV in the volume is within the method's error, so even its sign is unsure.", "The remaining notes are on the crystal's structure and ground state.", "The magnetic order is undecided, since the lowest states are too close to rank with confidence.", "The gap depends on the order: in r²SCAN and on the same k-points, another state, with opposed spins and no net moment, has a gap that is 0.12 eV wider.", "Without a U, the gap in r²SCAN of a compound with moments on an open d shell can be several times too narrow."]}, "run_times": {"this_property": ["r²SCAN relaxation in a fixed cell, 5 runs (18 atoms, 256 k-points, spin-polarised): from 18 s (1 step) to 72 s (3 steps) on 16 vCPUs (Intel Xeon), summing to 3.4 min.", "r²SCAN single point with band energies, 3 runs (18 atoms, 256 k-points, bands at 30 k-points, spin-polarised): 12 to 26 s each on 16 vCPUs (Intel Xeon), summing to 59 s.", "Together these used 70 vCPU-minutes."]}}